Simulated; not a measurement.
{"formula": "CaInVCl6", "space_group": "P312", "property": "band gap", "method": {"name": "HSE06, without phonons or spin–orbit coupling", "program": "dft", "known_error": "In our tests on 44 magnetic insulators of 3d metals, HSE06 missed the measured gap, mostly an edge of absorption, by 0.7 eV on average, and was usually too wide."}, "notes": ["The least direct gap is taken within one spin.", "HSE06's band edges were sought on its k-mesh, at points where the ground state's bands lie at or near their edges, and where its own levels pointed to a narrower gap. So a place that symmetry doesn't fix is usually taken from those bands, and is only rough.", "HSE06 can hold up moments and open a false gap in a compound that is really a metal, as many with one d electron or a mixed valence are.", "HSE06 with spin–orbit coupling isn't set up here for magnets.", "Spin–orbit coupling, which is left out, may change this gap.", "Coordinates of k are in the reciprocal axes of the conventional cell.", "The remaining notes are on the crystal's structure and ground state.", "r²SCAN+U+rVV10 can choose the wrong magnetic order, or give one to a crystal that really has none."], "caution": "Some of these results are doubtful; see the notes after them.", "values": {"band_gap_eV": 1.76, "gap_type": "indirect", "valence_top_at": "A", "conduction_bottom_at": "near k = (0.34, 0.33, 0.02)", "least_direct_gap_eV": 1.8, "least_direct_gap_at": "A", "band_gap_with_spin_orbit_eV": null, "sizes_of_the_largest_moments_within_atomic_spheres_μB": {"V": 1.76}}, "structure": {"cell": {"a": 6.707, "c": 6.599}, "sites": [["Ca", "1a", 0, 0, 0], ["In", "1d", "1/3", "2/3", 0.5], ["V", "1e", "2/3", "1/3", 0], ["Cl", "6l", 0.3691, 0.0485, 0.7882]], "relaxed_in": "r²SCAN+U+rVV10 (U = 1 eV on V)", "starting_structure": "a calculated one from the Alexandria database"}, "ground_state": {"method": "r²SCAN+U+rVV10", "program": "dft", "energy_above_hull_meV_per_atom": 115, "band_gap_eV": 0.78, "magnetic_order": "ferromagnetic", "kind_of_order_is_decided_in_this_method": false}, "notes_on_the_results": {"notes": ["Those differ slightly, which adds to the error of any difference between the runs, and can by itself fail a check.", "Both edges belong to the majority spin.", "HSE06's state is the lower of two that were found with the d or f orbitals filled differently, by 71 meV per atom.", "The remaining notes are on the crystal's structure and ground state.", "The magnetic order is undecided, since the lowest states are too close to rank with confidence."]}, "run_times": {"this_property": ["HSE06 single point with band energies (9 atoms, 36 k-points, bands at 4 k-points, spin-polarised): 3.0 min on 16 vCPUs (Intel Xeon).", "PBEsol+U single point (9 atoms, 12 k-points, spin-polarised): 15 s on 4 vCPUs (Intel Xeon).", "PBEsol+U search for the lowest filling of the orbitals (9 atoms, 12 k-points, spin-polarised, light settings): 20 s on 4 vCPUs (Intel Xeon).", "PBEsol+U single point (9 atoms, 12 k-points, spin-polarised): 7 s on 4 vCPUs (Intel Xeon).", "HSE06 single point with band energies (9 atoms, 36 k-points, bands at 4 k-points, spin-polarised): 78 s on 16 vCPUs (Intel Xeon).", "Together these used 71 vCPU-minutes."]}}